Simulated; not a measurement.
{"formula": "Ir3Sn2Ge2", "space_group": "C2/m", "property": "orbital make-up of the electronic states", "method": {"name": "r²SCAN, with Löwdin's projections of the states", "program": "our DFT code", "known_error": "In our tests on 61 crystals, our DFT code and VASP agreed within 0.05 eV on a centre and 1 point on a share nine times in ten, but another choice of orbitals often changes a share by 10 to 60% of itself, and typically moves a centre by 0.1 eV, or by 0.3 for an early metal's d and 0.7 for a metal's p."}, "notes": ["Our DFT code projects the states on free atoms' orbitals, made orthogonal by Löwdin's method, and our own script averages over energy, so counts and shares are approximate.", "A shell's centre is the mean energy of the middle 80% of its filled states, over all its element's atoms, and its marks are the means around their 10% and 90% points. Its count includes its share of the bonds, so a formally empty shell has one too.", "Energies are from the Fermi level, and states are counted down to −12 eV, or −17 for Sn 5s, Sn 5p, Ge 4s and Ge 4p. A shell may have gaps between its marks, so its centre is a mean and needn't be a level. Weight in a distant band can pull a mark far out, and the centre too.", "Densities of states are of both spins, and are converged to about 5%, except beside narrow peaks and in dips. Those at the Fermi level are averaged over about 0.1 eV, so beside a steep edge they take in its tail.", "The rest of the states lies in shells that aren't named, such as most elements' outer s, or in no orbital, as between the atoms. Most metals' empty p shells aren't projected on, so their neighbours' counts and shares take in part of that weight.", "These states are calculated without spin–orbit coupling, which would split Ir 5d and Sn 5p."], "values": {"filled_shells": {"Ir 5d": {"electrons_per_atom": 8.1, "centre_eV": -2.89, "lower_mark_eV": -5.5, "upper_mark_eV": -1.1}, "Sn 5s": {"electrons_per_atom": 1.4, "centre_eV": -7.56, "lower_mark_eV": -10.1, "upper_mark_eV": -2.7}, "Sn 5p": {"electrons_per_atom": 2.4, "centre_eV": -3.77, "lower_mark_eV": -8.1, "upper_mark_eV": -0.8}, "Ge 4s": {"electrons_per_atom": 1.5, "centre_eV": -8.69, "lower_mark_eV": -10.9, "upper_mark_eV": -2.8}, "Ge 4p": {"electrons_per_atom": 2.6, "centre_eV": -3.67, "lower_mark_eV": -7.3, "upper_mark_eV": -0.9}}, "states_at_the_fermi_level_per_eV_per_atom": 0.5, "mean_states_per_eV_per_atom_in_ranges_from_the_fermi_level": {"−1.5 to 0 eV": 0.66, "−0.3 to 0 eV": 0.5, "0 to 0.3 eV": 0.47, "0 to 1.5 eV": 0.34}, "shares_at_the_fermi_level_percent": {"Ir 5d": 46, "Ge 4p": 21, "Sn 5p": 19, "Sn 5s": 5, "Ge 4s": 3, "the rest": 6}, "states_at_the_fermi_level_per_eV_per_atom_of_its_element": {"Ir 5d": 0.54, "Sn 5s": 0.079, "Sn 5p": 0.34, "Ge 4s": 0.053, "Ge 4p": 0.36}}, "structure": {"cell": {"a": 12.589, "b": 3.782, "c": 6.224, "beta": 118.94}, "sites": [["Ir", "2a", 0, 0, 0], ["Ir", "4i", 0.2622, 0, 0.1938], ["Sn", "4i", 0.3606, 0, 0.6842], ["Ge", "4i", 0.1014, 0, 0.7415]], "relaxed_in": "r²SCAN", "starting_structure": "a calculated one from the Alexandria database"}, "ground_state": {"method": "r²SCAN", "program": "our DFT code", "energy_above_hull_meV_per_atom": 110, "magnetic_order": "none"}, "notes_on_the_results": {"notes": ["Within 1.5 eV of the Fermi level the density of states, per eV and atom and averaged over about 0.1 eV, is highest (1.20) at −1.35 eV. Within 1.5 eV of the Fermi level it is lowest (0.21) at the upper end of that range."]}, "run_times": {"this_property": ["Our DFT code, r²SCAN single point with density of states (7 atoms, 700 k-points, 3,888-point k-mesh for the density of states): 49 s on 16 vCPUs (Intel Xeon)."]}}